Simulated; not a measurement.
{"material": "Sb(0001) on N-ended Ta₂N(0001) (ε-Fe₂N structure)", "family": "metal films on conducting carbides and nitrides", "design": {"metal": "Sb(0001)", "substrate": "Ta2N(0001):N"}, "interface": "Sb(0001) on N-ended Ta₂N(0001) (ε-Fe₂N structure)", "metal_structure": "α-arsenic", "model": "A clean film on a clean face, at 0 K. It is strained to a common cell with at least six of its atoms to a layer, and never to a smaller one or a multiple of that, even where the two lattices match, so it usually meets the face at many different sites. The work of adhesion is the work to part them, or twice the metal's surface energy if that is less. The contact angle follows from it by the Young–Dupré equation.", "method": "r²SCAN+rVV10 with PAW at 450 eV, in the DFT code. The learned potential PET-MAD searched for the face's reconstruction and the film's placing, and DFT relaxed the lowest that it found, with the ceramic's lower half held and the film's outer layers rigid. There is no dipole correction. Each material's crystal and surface energy, and an insulator's band edges, were calculated once beforehand, and aren't among this design's timed runs.", "check_against_measurements": {"summary": "The work of adhesion was compared with published wetting, mostly read at second hand (Samsonov 1980, Xiao 1996, Nicholas 1998, Frage 2002, and others). Nearly all is of liquid drops, whose works were divided by 0.78, the median ratio of the liquids' measured tensions to the calculated surface energies. Only six pairs on these crystals were scored, too few for a verdict. Changes between Ag, Cu, Co and Ni on TiN were 0.89 J/m² off, against 1.68 for predicting none. The one change of substrate was 2.7 J/m² off, against a single doubtful angle for Co on ZrN, so the least change is supported only for a change of metal. On TiN and TiC, Ag, Cu, Co and Sn came out 0.5 to 1.2 J/m² too high. Pairs that reacted in the laboratory or were disputed were left out, though some are allowed here, such as Co on TiC. The angle was not scored, and the height is unchecked. Those six are all on the rock salt structure. Two that were found later, Cu on Mo₂C and Ag on Ti₂SnC, were missed by 0.1 and 0.2 J/m². The second was calculated to wet fully, so its value is just twice silver's surface energy. The other structures are unchecked, as are films of Sb, Bi and compounds.", "properties": {"work of adhesion": {"bar": "missed, with an error in a change of 1.30 J/m² where at most 0.45 was allowed, on 4 independent changes where 8 were needed", "least_change_taken_as_resolved": "1.5 J/m²"}}}, "warnings": ["This face's ending names its highest atoms, or an ionic crystal's highest cation, which needn't make up its whole outer plane.", "To fit the cell, the film is strained by over 7% in one direction, far more than a thick film would hold. The work to part is that strained film's, while the metal's surface energy, which sets the contact angle and caps the work of adhesion, is the unstrained one."], "work_of_adhesion_J_per_m2": 0.45, "work_to_part_J_per_m2": 0.45, "work_to_part_before_sides_relax_J_per_m2": 0.55, "work_to_part_by_PET_MAD_J_per_m2": 0.27, "given_back_as_sides_relax_J_per_m2": {"film": 0.07, "ceramic": 0.03}, "contact_angle_degrees": 60, "metal_surface_energy_J_per_m2": 0.3, "ceramic_surface_energy_mean_of_both_faces_J_per_m2": 3.24, "first_layer_above_highest_ceramic_atom_angstrom": 2.38, "first_layer_to_nearest_ceramic_atom": {"Sb–Ta": {"least_angstrom": 3.15, "mean_angstrom": 3.5, "film_atoms": 9, "film_atoms_near_the_least": 5, "near_means_within_angstrom": 0.35}, "Sb–N": {"least_angstrom": 2.74, "mean_angstrom": 2.96, "film_atoms": 9, "film_atoms_near_the_least": 7, "near_means_within_angstrom": 0.35}}, "in_the_top_angstrom_of_a_cell_of_the_bare_face": "2 N and 3 Ta", "area_angstrom2": 144.8, "film_principal_strains": [0.0773, -0.0792], "angle_as_laid_between_film_shortest_in_plane_bond_and_face_shortest_repeat_degrees": 13.9, "k_mesh": [3, 2, 1], "crystals": ["Ta₂N is indexed in P-31m, with a = 5.279 Å, c = 4.921 Å, as DFT relaxed it. It started from the Materials Project's entry mp-1079438, which PET-MAD relaxed first.", "Sb is indexed in R-3m, with a = 4.328 Å, c = 11.344 Å, as DFT relaxed it. It started from the Crystallography Open Database's entry 9009655, which PET-MAD relaxed first."], "structure_relaxed_by_PET_MAD": {"cell_angstrom": [[-10.558, 0.0, 0.0], [2.639, -13.715, 0.0], [0.0, 0.0, 31.389]], "elements": ["Ta", "Ta", "Ta", "Ta", "Ta", "Ta", "Ta", "Ta", "Ta", "Ta", "Ta", "Ta", "Ta", "Ta", "Ta", "Ta", "Ta", "Ta", "N", "N", "N", "N", "N", "N", "Ta", "Ta", "Ta", "Ta", "Ta", "Ta", "Ta", "Ta", "Ta", "Ta", "Ta", "Ta", "Ta", "Ta", "Ta", "Ta", "Ta", "Ta", "N", "N", "N", "N", "N", "N", "N", "N", "N", "N", "N", "N", "Ta", "Ta", "Ta", "Ta", "Ta", "Ta", "Ta", "Ta", "Ta", "Ta", "Ta", "Ta", "Ta", "Ta", "Ta", "Ta", "Ta", "Ta", "N", "N", "N", "N", "N", "N", "Ta", "Ta", "Ta", "Ta", "Ta", "Ta", "Ta", "Ta", "Ta", "Ta", "Ta", "Ta", "Ta", "Ta", "Ta", "Ta", "Ta", "Ta", "N", "N", "N", "N", "N", "N", "N", "N", "N", "N", "N", "N", "Sb", "Sb", "Sb", "Sb", "Sb", "Sb", "Sb", "Sb", "Sb", "Sb", "Sb", "Sb", "Sb", "Sb", "Sb", "Sb", "Sb", "Sb", "Sb", "Sb", "Sb", "Sb", "Sb", "Sb", "Sb", "Sb", "Sb", "Sb", "Sb", "Sb", "Sb", "Sb", "Sb", "Sb", "Sb", "Sb", "Sb", "Sb", "Sb", "Sb", "Sb", "Sb", "Sb", "Sb", "Sb", "Sb", "Sb", "Sb", "Sb", "Sb", "Sb", "Sb", "Sb", "Sb"], "positions_angstrom": [[-3.557, -6.166, 5.5], [-6.196, -1.594, 5.5], [-8.836, -6.166, 5.5], [-0.917, -1.594, 5.5], [-0.917, -10.738, 5.5], [-6.196, -10.738, 5.5], [-0.918, -7.548, 5.501], [-3.558, -2.977, 5.501], [-6.197, -7.548, 5.501], [-8.837, -2.977, 5.501], [1.721, -12.12, 5.501], [-3.558, -12.12, 5.501], [-3.436, -9.144, 5.504], [-6.075, -4.572, 5.504], [-8.715, -9.144, 5.504], [-0.796, -4.572, 5.504], [-3.436, -0.001, 5.504], [-8.715, -0.001, 5.504], [0.001, -9.143, 6.625], [-2.639, -4.572, 6.625], [-5.278, -9.143, 6.625], [-7.918, -4.572, 6.625], [-7.918, -13.715, 6.625], [-2.639, -13.715, 6.625], [-4.405, -7.63, 7.87], [-7.045, -3.058, 7.87], [0.874, -7.63, 7.87], [-1.766, -3.058, 7.87], [-1.766, -12.202, 7.87], [-7.045, -12.202, 7.87], [-1.766, -6.085, 7.87], [-4.405, -1.513, 7.87], [-7.045, -6.085, 7.87], [-9.684, -1.513, 7.87], [0.874, -10.657, 7.87], [-4.405, -10.657, 7.87], [-1.748, -9.143, 7.868], [-4.387, -4.572, 7.868], [-7.027, -9.143, 7.868], [-9.666, -4.572, 7.868], [-1.748, 0.0, 7.868], [-7.027, 0.0, 7.868], [-2.64, -7.62, 9.115], [-5.279, -3.048, 9.115], [-7.918, -7.62, 9.115], [-0.0, -3.048, 9.115], [-0.0, -12.191, 9.115], [-5.279, -12.191, 9.115], [-5.279, -6.096, 9.115], [-7.918, -1.524, 9.115], [0.0, -6.096, 9.115], [-2.64, -1.524, 9.115], [-2.639, -10.667, 9.115], [-7.918, -10.667, 9.115], [-3.515, -6.102, 10.373], [-6.166, -1.524, 10.37], [-8.799, -6.101, 10.371], [-0.882, -1.53, 10.367], [-0.885, -10.67, 10.374], [-6.16, -10.67, 10.37], [-0.883, -7.624, 10.367], [-3.52, -3.051, 10.367], [-6.153, -7.618, 10.373], [-8.8, -3.049, 10.367], [1.757, -12.193, 10.363], [-3.523, -12.19, 10.374], [-3.519, -9.141, 10.378], [-6.152, -4.574, 10.368], [1.761, -9.148, 10.366], [-0.876, -4.579, 10.372], [-3.518, 0.001, 10.368], [-8.799, 0.0, 10.364], [-0.001, -9.143, 11.557], [-2.634, -4.575, 11.562], [-5.274, -9.136, 11.566], [-7.913, -4.57, 11.556], [-7.918, -13.714, 11.555], [-2.641, -13.713, 11.559], [-4.374, -7.592, 12.848], [-7.016, -3.003, 12.777], [0.899, -7.581, 12.768], [-1.725, -3.02, 12.78], [-1.747, -12.16, 12.806], [-7.025, -12.148, 12.782], [-1.734, -6.125, 12.824], [-4.374, -1.56, 12.765], [-7.012, -6.125, 12.79], [-9.65, -1.555, 12.785], [0.881, -10.707, 12.798], [-4.379, -10.688, 12.801], [-1.793, -9.148, 12.817], [-4.434, -4.583, 12.79], [-7.086, -9.14, 12.768], [0.847, -4.569, 12.797], [-1.801, 0.001, 12.786], [-7.077, 0.017, 12.819], [-2.613, -7.624, 13.783], [-5.272, -3.046, 13.722], [-7.919, -7.622, 13.727], [0.012, -3.044, 13.747], [-0.005, -12.209, 13.759], [-5.296, -12.168, 13.754], [-5.289, -6.087, 13.769], [-7.912, -1.523, 13.75], [0.028, -6.099, 13.751], [-2.638, -1.54, 13.726], [-2.646, -10.677, 13.765], [-7.933, -10.654, 13.732], [-0.509, -9.842, 16.496], [-3.496, -13.051, 16.506], [-1.567, -5.255, 16.551], [-4.473, -8.357, 16.482], [-7.313, -11.496, 16.693], [-2.318, -0.694, 16.698], [-5.35, -3.826, 16.718], [-8.215, -6.725, 16.675], [-9.1, -2.311, 16.723], [-2.938, -10.442, 17.892], [-5.807, -13.522, 18.164], [-3.86, -5.901, 18.116], [-6.773, -8.884, 18.094], [0.852, -11.898, 18.171], [-4.702, -1.286, 18.151], [-7.665, -4.32, 18.307], [-0.077, -7.334, 18.041], [-0.936, -2.811, 18.173], [1.277, -9.564, 20.597], [-1.656, -12.612, 20.597], [0.397, -4.993, 20.597], [-2.535, -8.041, 20.597], [-5.468, -11.088, 20.597], [-0.482, -0.421, 20.597], [-3.415, -3.469, 20.597], [-6.348, -6.517, 20.597], [-7.228, -1.945, 20.597], [-0.971, -10.072, 22.108], [-3.904, -13.12, 22.108], [-1.851, -5.501, 22.108], [-4.784, -8.549, 22.108], [-7.717, -11.596, 22.108], [-2.731, -0.929, 22.108], [-5.664, -3.977, 22.108], [-8.596, -7.025, 22.108], [-9.476, -2.453, 22.108], [-3.22, -10.58, 24.379], [-6.152, -13.628, 24.379], [-4.1, -6.009, 24.379], [-7.032, -9.056, 24.379], [0.593, -12.104, 24.379], [-4.979, -1.437, 24.379], [-7.912, -4.485, 24.379], [-0.287, -7.533, 24.379], [-1.167, -2.961, 24.379], [1.277, -9.564, 25.889], [-1.656, -12.612, 25.889], [0.397, -4.993, 25.889], [-2.535, -8.041, 25.889], [-5.468, -11.088, 25.889], [-0.482, -0.421, 25.889], [-3.415, -3.469, 25.889], [-6.348, -6.517, 25.889], [-7.228, -1.945, 25.889]]}, "structure_relaxed_by_DFT": {"cell_angstrom": [[-10.558, 0.0, 0.0], [2.639, -13.715, 0.0], [0.0, 0.0, 31.389]], "elements": ["Ta", "Ta", "Ta", "Ta", "Ta", "Ta", "Ta", "Ta", "Ta", "Ta", "Ta", "Ta", "Ta", "Ta", "Ta", "Ta", "Ta", "Ta", "N", "N", "N", "N", "N", "N", "Ta", "Ta", "Ta", "Ta", "Ta", "Ta", "Ta", "Ta", "Ta", "Ta", "Ta", "Ta", "Ta", "Ta", "Ta", "Ta", "Ta", "Ta", "N", "N", "N", "N", "N", "N", "N", "N", "N", "N", "N", "N", "Ta", "Ta", "Ta", "Ta", "Ta", "Ta", "Ta", "Ta", "Ta", "Ta", "Ta", "Ta", "Ta", "Ta", "Ta", "Ta", "Ta", "Ta", "N", "N", "N", "N", "N", "N", "Ta", "Ta", "Ta", "Ta", "Ta", "Ta", "Ta", "Ta", "Ta", "Ta", "Ta", "Ta", "Ta", "Ta", "Ta", "Ta", "Ta", "Ta", "N", "N", "N", "N", "N", "N", "N", "N", "N", "N", "N", "N", "Sb", "Sb", "Sb", "Sb", "Sb", "Sb", "Sb", "Sb", "Sb", "Sb", "Sb", "Sb", "Sb", "Sb", "Sb", "Sb", "Sb", "Sb", "Sb", "Sb", "Sb", "Sb", "Sb", "Sb", "Sb", "Sb", "Sb", "Sb", "Sb", "Sb", "Sb", "Sb", "Sb", "Sb", "Sb", "Sb", "Sb", "Sb", "Sb", "Sb", "Sb", "Sb", "Sb", "Sb", "Sb", "Sb", "Sb", "Sb", "Sb", "Sb", "Sb", "Sb", "Sb", "Sb"], "positions_angstrom": [[-3.557, -6.166, 5.5], [-6.196, -1.594, 5.5], [-8.836, -6.166, 5.5], [-0.917, -1.594, 5.5], [-0.917, -10.738, 5.5], [-6.196, -10.738, 5.5], [-0.918, -7.548, 5.501], [-3.558, -2.977, 5.501], [-6.197, -7.548, 5.501], [-8.837, -2.977, 5.501], [1.721, -12.12, 5.501], [-3.558, -12.12, 5.501], [-3.436, -9.144, 5.504], [-6.075, -4.572, 5.504], [-8.715, -9.144, 5.504], [-0.796, -4.572, 5.504], [-3.436, -0.001, 5.504], [-8.715, -0.001, 5.504], [0.001, -9.143, 6.625], [-2.639, -4.572, 6.625], [-5.278, -9.143, 6.625], [-7.918, -4.572, 6.625], [-7.918, -13.715, 6.625], [-2.639, -13.715, 6.625], [-4.405, -7.63, 7.87], [-7.045, -3.058, 7.87], [0.874, -7.63, 7.87], [-1.766, -3.058, 7.87], [-1.766, -12.202, 7.87], [-7.045, -12.202, 7.87], [-1.766, -6.085, 7.87], [-4.405, -1.513, 7.87], [-7.045, -6.085, 7.87], [-9.684, -1.513, 7.87], [0.874, -10.657, 7.87], [-4.405, -10.657, 7.87], [-1.748, -9.143, 7.868], [-4.387, -4.572, 7.868], [-7.027, -9.143, 7.868], [-9.666, -4.572, 7.868], [-1.748, 0.0, 7.868], [-7.027, 0.0, 7.868], [-2.64, -7.62, 9.115], [-5.279, -3.048, 9.115], [-7.918, -7.62, 9.115], [-0.0, -3.048, 9.115], [0.0, -12.191, 9.115], [-5.279, -12.191, 9.115], [-5.279, -6.096, 9.115], [-7.918, -1.524, 9.115], [0.0, -6.096, 9.115], [-2.64, -1.524, 9.115], [-2.639, -10.667, 9.115], [-7.918, -10.667, 9.115], [-3.52, -6.107, 10.379], [-6.169, -1.523, 10.371], [-8.802, -6.102, 10.363], [-0.884, -1.528, 10.379], [-0.89, -10.675, 10.372], [-6.164, -10.675, 10.374], [-0.892, -7.613, 10.37], [-3.523, -3.044, 10.369], [-6.157, -7.608, 10.38], [-8.806, -3.036, 10.362], [1.752, -12.188, 10.383], [-3.53, -12.181, 10.377], [-3.516, -9.138, 10.38], [-6.149, -4.577, 10.365], [1.766, -9.149, 10.37], [-0.874, -4.577, 10.373], [-3.51, 0.003, 10.368], [-8.794, 0.005, 10.381], [-0.005, -9.151, 11.546], [-2.638, -4.576, 11.554], [-5.281, -9.13, 11.561], [-7.916, -4.573, 11.529], [-7.924, -13.713, 11.568], [-2.65, -13.714, 11.548], [-4.381, -7.597, 12.874], [-7.018, -3.0, 12.749], [0.884, -7.57, 12.754], [-1.73, -3.022, 12.792], [-1.758, -12.164, 12.79], [-7.035, -12.15, 12.824], [-1.75, -6.114, 12.847], [-4.375, -1.572, 12.759], [-7.034, -6.133, 12.796], [-9.646, -1.556, 12.804], [0.87, -10.711, 12.81], [-4.376, -10.674, 12.797], [-1.786, -9.142, 12.813], [-4.458, -4.591, 12.778], [-7.101, -9.139, 12.768], [0.846, -4.569, 12.77], [-1.811, -0.005, 12.822], [-7.074, 0.033, 12.848], [-2.592, -7.628, 13.787], [-5.282, -3.036, 13.694], [-7.957, -7.645, 13.724], [0.006, -3.05, 13.728], [-0.029, -12.21, 13.761], [-5.289, -12.128, 13.759], [-5.311, -6.075, 13.762], [-7.892, -1.529, 13.73], [0.05, -6.082, 13.731], [-2.66, -1.571, 13.734], [-2.642, -10.678, 13.732], [-7.954, -10.625, 13.739], [-0.37, -9.68, 15.866], [-3.417, -13.143, 15.994], [-1.661, -5.172, 16.066], [-4.51, -8.437, 15.912], [-7.284, -11.644, 16.267], [-2.138, -0.658, 16.345], [-5.297, -3.838, 16.431], [-8.076, -6.554, 16.23], [-9.097, -2.325, 16.405], [-2.842, -10.437, 17.201], [-5.718, -13.577, 17.759], [-3.861, -6.005, 17.665], [-6.809, -8.931, 17.516], [0.842, -11.795, 17.694], [-4.587, -1.257, 17.673], [-7.639, -4.25, 17.998], [-0.036, -7.2, 17.407], [-0.935, -2.842, 17.82], [1.348, -9.591, 20.099], [-1.585, -12.639, 20.099], [0.468, -5.02, 20.099], [-2.465, -8.067, 20.099], [-5.398, -11.115, 20.099], [-0.412, -0.448, 20.099], [-3.345, -3.496, 20.099], [-6.277, -6.544, 20.099], [-7.157, -1.972, 20.099], [-0.901, -10.099, 21.609], [-3.833, -13.147, 21.609], [-1.78, -5.528, 21.609], [-4.713, -8.575, 21.609], [-7.646, -11.623, 21.609], [-2.66, -0.956, 21.609], [-5.593, -4.004, 21.609], [-8.526, -7.052, 21.609], [-9.406, -2.48, 21.609], [-3.149, -10.607, 23.88], [-6.082, -13.655, 23.88], [-4.029, -6.036, 23.88], [-6.962, -9.083, 23.88], [0.664, -12.131, 23.88], [-4.909, -1.464, 23.88], [-7.841, -4.512, 23.88], [-0.216, -7.559, 23.88], [-1.096, -2.988, 23.88], [1.348, -9.591, 25.391], [-1.585, -12.639, 25.391], [0.468, -5.02, 25.391], [-2.465, -8.067, 25.391], [-5.398, -11.115, 25.391], [-0.412, -0.448, 25.391], [-3.345, -3.496, 25.391], [-6.277, -6.544, 25.391], [-7.157, -1.972, 25.391]]}, "run_times": ["search of a film's placings with PET-MAD (162 atoms): 91 s on 16 vCPUs (Intel Xeon).", "r²SCAN+rVV10 relaxation of a slab, 5 runs (54 to 162 atoms): 42 to 1,700 s each on 16 vCPUs (AMD EPYC, Intel Xeon)."]}